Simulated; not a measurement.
{"formula": "C30H22Cl2N2O4Pt", "space_group": "P-1", "property": "effective masses", "method": {"name": "r²SCAN+rVV10 without spin–orbit coupling or phonons, as the bare bands' conductivity masses, averaged over each edge's carriers at 300 K", "program": "The DFT code and BoltzTraP2 26.3.1"}, "notes": ["A carrier's mass is the harmonic mean over directions.", "The distance to the next band is the least at one k-point, among the states within 0.1 eV of the edge.", "A density-of-states mass gives the effective density of states at 300 K, and can lie under the conductivity mass where a band isn't parabolic.", "Spin–orbit coupling on its heavy atoms can change the masses markedly.", "Values are capped at 50 mₑ. A heavier mass is only rough, and the interpolation's noise can make it far too light.", "Coordinates of k are in the reciprocal axes of the conventional cell.", "The remaining notes are on the crystal's structure and ground state.", "In a crystal of molecules, the gap in r²SCAN+rVV10 was typically 35 to 45% narrower than by G₀W₀ in our tests.", "With spin–orbit coupling a gap in r²SCAN+rVV10 is usually too narrow, so it needn't be nearer the real one than the gap without."], "values": {"electron_mass_mₑ": 5.4, "electron_masses_by_direction_mₑ": {"at 14° from [1−10]": 3.6, "at 16° from [01−1]": 4.5, "at 16° from [111]": 20}, "electron_density_of_states_mass_mₑ": 4.9, "effective_density_of_conduction_states_at_300_K_per_cm3": 2.7e+20, "conduction_bottom_at": "zone-boundary point k = (0, 0.5, 0)", "distance_to_the_next_conduction_band_eV": 0.01, "hole_mass_mₑ": "over 50", "hole_masses_by_direction_mₑ": {"at 3° from [10−1]": "over 50", "at 7° from b": "over 50", "at 29° from [101]": "over 50"}, "hole_density_of_states_mass_mₑ": 23, "effective_density_of_valence_states_at_300_K_per_cm3": 2.7e+21, "valence_top_at": "zone-boundary point k = (0, 0.5, 0)", "distance_to_the_next_valence_band_eV": 0.4}, "structure": {"cell": {"a": 6.895, "b": 9.32, "c": 10.461, "alpha": 91.76, "beta": 92.65, "gamma": 77.67}, "sites": [["N", "2i", 0.1869, 0.1395, 0.9641], ["H", "2i", 0.0341, 0.5785, 0.7466], ["H", "2i", 0.1282, 0.2342, 1.0129], ["H", "2i", 0.1421, 0.9398, 0.5367], ["H", "2i", 0.1961, 0.7898, 0.1378], ["H", "2i", 0.247, 0.0344, 0.3351], ["H", "2i", 0.2905, 0.2567, 0.2167], ["H", "2i", 0.3164, 0.0908, 1.0132], ["H", "2i", 0.3382, 0.4091, 0.4619], ["H", "2i", 0.3457, 0.719, 0.635], ["H", "2i", 0.4316, 0.6435, 0.8583], ["H", "2i", 0.4799, 0.3763, 0.8974], ["Pt", "1a", 0, 0, 0], ["C", "2i", 0.059, 0.6164, 0.1974], ["C", "2i", 0.0869, 0.4659, 0.22], ["C", "2i", 0.1301, 0.2869, 0.7706], ["C", "2i", 0.2159, 0.6728, 0.154], ["C", "2i", 0.2375, 0.1714, 0.8382], ["C", "2i", 0.269, 0.3731, 0.199], ["C", "2i", 0.2776, 0.8853, 0.4919], ["C", "2i", 0.3368, 0.9394, 0.3823], ["C", "2i", 0.3712, 0.255, 0.6134], ["C", "2i", 0.3983, 0.5793, 0.135], ["C", "2i", 0.3936, 0.7595, 0.5485], ["C", "2i", 0.4258, 0.4297, 0.157], ["C", "2i", 0.4305, 0.3118, 0.5039], ["C", "2i", 0.4201, 0.0826, 0.7913], ["C", "2i", 0.4844, 0.1305, 0.6722], ["O", "2i", 0.1956, 0.3278, 0.6605], ["O", "2i", 0.4826, 0.0225, 0.148], ["Cl", "2i", 0.0843, 0.8613, 0.8169]], "relaxed_in": "r²SCAN+rVV10", "starting_structure": "a measured one from the Crystallography Open Database"}, "ground_state": {"method": "r²SCAN+rVV10", "program": "dft", "energy_above_hull_meV_per_atom": 239, "magnetic_order": "none"}, "notes_on_the_results": {"notes": ["Holes, whose edge lies at the zone-boundary point k = (0, 0.5, 0): 3300 mₑ at 3° from [10−1], 8700 at 7° from b and 9900 at 29° from [101], with a harmonic mean of 5700. Their density-of-states mass, with all bands and valleys, is 22.7 mₑ. At the edge's own wavevector, the next band lies 0.42 eV lower. Among the states within 0.1 eV of the edge, that vertical distance falls to about 0.40 eV."], "on_the_method": {"known_error": "We have no test on crystals of molecules or on bands as narrow as its electrons' and holes', whose masses depend strongly on the functional, and whose real carriers often hop as small polarons."}}, "run_times": {"this_property": ["r²SCAN+rVV10 single point with band energies, 5 runs (61 atoms, 18 k-points): from 23 s (bands at 47 k-points) to 72 s (bands at 261 k-points) on 16 vCPUs, summing to 4.2 min.", "BoltzTraP2, band interpolation and Boltzmann transport (61 atoms, 5 bands, 322 irreducible k-points): 3 s on 4 vCPUs (Intel Xeon).", "Together these used 68 vCPU-minutes."]}}